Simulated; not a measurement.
{"material": "amorphous Zr₇₁Ta₂₉ oxide", "nominal_atomic_percent": {"O": 68.2, "Ta": 9.22, "Zr": 22.58}, "how_its_cells_were_made": "The learned potential PET-MAD-S 1.6 cooled 6 melts of about 101 atoms (starting temperature 4200 to 4500 K) at 92 to 98 K/ps, with its pressure corrected to DFT's, to 45% of their starting temperature, and then to 300 K in a few ps. VASP, in r²SCAN+rVV10 without spin, then relaxed each glass's atoms and volume at 0 K. Springs kept the hot anions from pairing. So fast a quench leaves more disorder than a real glass has, and the composition may really crystallise or unmix.", "cell": "Number 1 of 6. One cell's values scatter about the glass's.", "atoms_in_the_cell": {"O": 71, "Ta": 10, "Zr": 23}, "structure": {"method": "A learned potential's quench, last relaxed in r²SCAN+rVV10 by our DFT code.", "cubic_cell_side_angstrom": 10.935, "positions_angstrom": {"O": [[5.18, 4.54, 10.12], [1.15, 1.71, 5.72], [7.83, 6.25, 5.35], [4.64, 1.65, 9.84], [7.75, 4.81, 8.44], [2.89, 6.08, 7.86], [0.51, 7.03, 8.56], [5.42, 8.33, 2.46], [10.78, 0.94, 0.92], [6.01, 10.59, 7.58], [8.46, 7.41, 8.09], [4.73, 9.52, 4.87], [9.26, 0.9, 9.89], [2.75, 4.28, 1.69], [8.28, 9.84, 6.69], [0.22, 10.89, 3.74], [9.7, 9.55, 8.95], [6.93, 9.82, 9.75], [3.24, 0.9, 3.35], [4.91, 6.54, 4.55], [6.24, 8.25, 6.58], [9.59, 2.88, 4.56], [2.3, 7.2, 10.65], [4.84, 10.42, 0.97], [8.97, 6.07, 3.06], [1.24, 2.53, 3.0], [2.68, 1.47, 0.63], [4.06, 8.87, 9.87], [2.42, 9.67, 5.7], [0.32, 6.06, 1.42], [9.06, 6.5, 10.63], [3.51, 1.51, 6.31], [7.85, 4.12, 0.23], [6.12, 10.88, 3.41], [10.1, 7.95, 5.54], [8.02, 1.85, 1.37], [0.16, 4.97, 3.94], [6.2, 1.41, 5.85], [3.82, 8.36, 7.58], [5.52, 6.32, 8.34], [1.91, 7.25, 5.37], [9.8, 3.67, 2.0], [6.37, 7.49, 10.35], [2.28, 9.44, 2.87], [9.85, 3.37, 9.12], [2.91, 3.82, 9.41], [0.09, 10.36, 6.29], [7.08, 1.98, 8.54], [2.76, 6.87, 2.6], [10.04, 5.2, 6.23], [7.21, 4.55, 3.86], [7.02, 2.23, 3.57], [5.28, 2.78, 1.52], [7.49, 8.59, 4.45], [4.65, 3.46, 4.22], [10.55, 8.47, 0.14], [3.52, 0.08, 8.33], [1.5, 9.49, 8.8], [10.77, 8.26, 2.71], [7.74, 7.6, 1.69], [8.56, 0.15, 4.36], [1.03, 1.17, 8.91], [1.75, 10.05, 0.49], [5.02, 3.62, 7.17], [7.96, 10.11, 1.47], [5.7, 5.48, 2.13], [0.57, 3.5, 0.17], [2.53, 4.51, 4.68], [7.8, 3.72, 6.13], [9.23, 1.51, 7.11], [1.24, 3.98, 7.25]], "Ta": [[8.35, 7.86, 6.16], [0.67, 4.17, 2.07], [9.9, 7.67, 9.33], [7.75, 0.52, 2.73], [2.43, 7.84, 8.92], [8.37, 3.13, 7.86], [9.61, 7.15, 1.63], [6.28, 3.11, 5.07], [4.31, 4.88, 8.4], [9.21, 4.72, 4.62]], "Zr": [[4.29, 10.03, 2.94], [2.74, 2.42, 4.62], [0.05, 10.65, 10.16], [3.84, 7.94, 5.67], [4.97, 1.42, 7.79], [6.92, 3.65, 1.97], [1.44, 0.54, 2.18], [6.79, 6.83, 3.48], [0.68, 9.1, 4.75], [1.11, 5.41, 5.83], [7.01, 5.61, 10.02], [10.19, 1.09, 5.31], [3.88, 5.35, 3.12], [1.0, 3.2, 8.99], [9.53, 2.61, 0.2], [6.59, 10.21, 5.49], [5.7, 8.49, 8.56], [3.52, 10.87, 10.38], [1.6, 7.97, 1.48], [6.43, 8.98, 0.76], [3.83, 3.09, 0.27], [1.93, 0.18, 7.01], [8.07, 10.91, 8.47]]}}, "density": {"method": "The volume that VASP's r²SCAN+rVV10 gave after the learned potential's quench.", "known_error": "It was 4% from the measured density (root mean square) in 45 oxide glasses and dense films.", "g_per_cm3": 6.4}, "thermal_conductivity": {"method": "Calculated by the harmonic theory of Allen and Feldman, in r²SCAN+rVV10 without spin, by our plane-wave PAW DFT code. That relaxed the cell's atoms again at its volume, to 0.003 eV/Å, and found its force constants by perturbation theory, at 500 eV and Γ. They were interpolated to 4×4×4 wavevectors, with the long-ranged forces of the Born charges. A mode's diffusivity sums its couplings to the others by the heat flux, and we gave that sum's delta function a Gaussian's standard deviation of 1.1 meV, which is four spacings of the lower half of the modes. The modes have Bose–Einstein statistics, and the structure is frozen at every temperature. Anharmonicity, the long free paths of sound waves, any electrons' heat and a film's interfaces are left out.", "known_error": "It usually reads low, and it failed its check on films. For about 55 bulk oxide glasses at room temperature, it gave a median 0.8 of the measured value, and 0.65 to 1.1 for eight in ten. About a quarter of those were measured as diffusivities, which we multiplied by our own heat capacities. For 19 oxide and nitride films the median was 0.8 too, but that range was 0.5 to 1.6, and it predicted the changes between one laboratory's films no better than assuming none. In–Zn and In–Ga–Zn oxides read 0.45 to 0.75, and no oxide of Hf or Zr could be checked. Other temperatures are nearly unchecked, and the cold values can be much lower still, as Si₃N₄'s was at 100 K.", "at_300_k_w_per_m_k": 0.943, "along_x_y_and_z_at_300_k_w_per_m_k": [0.951, 0.889, 0.991], "by_temperature_w_per_m_k": {"100 K": 0.449, "150 K": 0.637, "200 K": 0.775, "250 K": 0.873, "300 K": 0.943, "400 K": 1.03, "500 K": 1.08, "600 K": 1.11}}, "dielectric_response": {"method": "Perturbation theory in r²SCAN+rVV10 by our DFT code, on a shifted 2×2×2 mesh, with the ions' part from the harmonic modes at Γ. One soft mode can dominate that part in a cell.", "known_error": "These weren't themselves checked against measurements. In 356 oxide cells both constants were a median 2% above those of a method in VASP, whose static constant erred by about 25% against measured oxides. That one was 1.6 to 1.8 times too high for five of nine films with much La or Zr, and only 0.4 to 0.6 of the four highest measured constants, those of Nb₂O₅, SrTa₂O₆, LaLuO₃ and a bismuth borate.", "electronic_dielectric_constant": 4.69, "static_dielectric_constant": 22.1, "mean_born_charges_e": {"O": -2.57, "Ta": 6.01, "Zr": 5.32}}, "run_times": ["r²SCAN+rVV10 relaxation, perturbation theory with a field and Allen–Feldman sums in our DFT code (104 atoms): 653 s on 16 vCPUs (AMD EPYC)."]}